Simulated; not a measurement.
{"formula": "Ti3W(PO4)6", "space_group": "R3", "property": "point defect", "of": {"defect": "Ti on W's site"}, "method": {"name": "HSE06 supercell at one k-point, with the atoms held where r²SCAN left them after a search in PBEsol, and corrected for its size", "program": "VASP 6.6.1, with our DFT code for the band gap and the permittivities, and pydefect 0.10.1 for the correction", "known_error": "This sort of defect wasn't checked systematically, but donors' levels deeper than 0.1 eV were 0.3 eV from measured ones on average, and anion vacancies' 0.5 eV; it binds localised holes less deeply than our study in r²SCAN, by up to 2 eV in the widest gaps."}, "notes": ["Charges from +4 to −2 were calculated, in a supercell of 102 atoms whose images lie 8.8 Å apart. There, at one mean-value k-point, away from Γ, VASP relaxed 25 defect structures with PBEsol, and then, with r²SCAN, the best at each charge that the defect held. A relaxation stops, often at its first step in the second functional, once it is predicted to gain under 4 meV more in the first or 8 meV in the second, and that gain is counted. One that runs out of steps may have up to 50 meV left. The size correction (after Kumagai and Oba) uses a static permittivity of 12.8 to 13.5 by axis.", "Where Ti has a partly filled d or f shell, its levels are less sure, since its structures and spins come from semilocal functionals, and a hybrid too can misplace such a shell.", "Only the nearest neighbours are listed, so longer bonds may be left out.", "In such a compound of Ti and W, HSE06's gap may be too wide as well as too narrow, and the levels' depths err with it.", "The remaining notes are on the crystal's structure and ground state.", "The gap in r²SCAN is typically 20 to 30% too narrow, by our tests."], "caution": "Some of these results are doubtful; see the notes after them.", "structure": {"cell": {"a": 8.517, "c": 21.923}, "sites": [["Ti", "3a", 0, 0, 0], ["Ti", "3a", 0, 0, 0.2187], ["Ti", "3a", 0, 0, 0.5019], ["W", "3a", 0, 0, 0.7184], ["P", "9b", 0.0005, 0.7229, 0.1106], ["P", "9b", 0.0009, 0.2849, 0.6078], ["O", "9b", 0.0159, 0.8235, 0.0522], ["O", "9b", 0.0147, 0.8263, 0.7671], ["O", "9b", 0.0477, 0.2029, 0.5546], ["O", "9b", 0.0569, 0.2095, 0.267], ["O", "9b", 0.1528, 0.4776, 0.6178], ["O", "9b", 0.1607, 0.478, 0.3336], ["O", "9b", 0.1711, 0.7119, 0.1207], ["O", "9b", 0.1809, 0.7215, 0.8319]], "relaxed_in": "r²SCAN", "starting_structure": "a calculated one from the Materials Project"}, "values": {"host_band_gap_eV": 3.93, "stable_charges": [1, -2], "further_charges_may_be_stable": true, "transition_levels": [{"charges": "+1/-2", "above_valence_band_eV": 0.94, "below_conduction_band_eV": 2.99}]}, "ground_state": {"method": "r²SCAN", "program": "our DFT code", "energy_above_hull_meV_per_atom": 2, "magnetic_order": "none"}, "notes_on_the_results": {"notes": ["VASP then ran HSE06 on six of the defect's structures and on the perfect cell, with the atoms held. Those are the states that were stable in r²SCAN or might become so, with any other spin that lay lowest in PBEsol but that neither of the two could hold, and the hybrid hasn't tested any other charge. The valence-band top is the perfect cell's highest level, moved by r²SCAN's step from its k-point to the true top, and the gap of 3.9 eV is HSE06's by our DFT code. These values leave out spin–orbit coupling, which narrows the ground state's gap by 0.09 eV.", "As the Fermi level rises through the gap, the defect's charge goes from +1 to −2. (+1/−2) lies 0.94 eV above the valence-band top and 2.99 eV below the conduction-band bottom. It takes more than one electron at once (negative U), and there the charge 0 lies 0.51 eV higher and −1 lies 0.01 eV higher.", "Counting from the valence-band top, the study from r²SCAN's energies, in the same gap, has (+1/−1) unsettled at 0.68 eV; (−1/−2) at 1.38 eV. That study's energy at a charge of −1 isn't plain r²SCAN's, whose self-interaction tends to spread a carrier. The trapped hole's energy is taken from its orbital, as calculated in the same structure without that carrier. Not all of that study's levels are settled.", "At a charge of −2, it has 6 O at 1.91 to 1.96 Å, where W had 6 O at 1.88 to 1.91 Å. At a charge of +1, with one unpaired electron and 66% of the atoms' spin on one O, it has 5 O at 1.81 to 2.18 Å, where W had 6 O at 1.88 to 1.91 Å (of which 1 O is now 2.25 Å away), and lies 0.3 Å off the site, and one O atom has moved 1.8 Å off its site, and two O have formed a bond of 1.36 Å.", "In HSE06 some of the charge is in a band at a charge of +2, so that state is left out.", "At a charge of +1, HSE06 leaves a force of 1.2 eV/Å, net of any in the perfect cell, on an atom, so that state might gain up to some tenths of an eV by relaxing. With self-interaction taken out, the study in r²SCAN traps a hole 1.38 eV from the valence-band top, at a charge of −1. Methods can differ by half an eV or more on such a carrier, even on one structure."]}, "run_times": {"this_property": ["Our DFT code, r²SCAN single point (34 atoms, 3×3×3 k-mesh): 19 s on 4 vCPUs (AMD EPYC).", "Our DFT code, HSE06 single point with band energies (34 atoms, 3×3×3 k-mesh, bands at 3 k-points): 3.2 min on 16 vCPUs (AMD EPYC).", "Our DFT code, r²SCAN single point with band energies (34 atoms, 50 k-points, bands at 4 k-points): 11 s on 16 vCPUs (AMD EPYC).", "Our DFT code, r²SCAN DFPT Γ-point phonons, permittivity and Born charges with their ground state (34 atoms, 50 k-points, further k-points of its own for the field's response): 2.6 min on 16 vCPUs (AMD EPYC).", "pydefect, finite-size charge corrections, 37 runs: 1 to 6 s each on 4 vCPUs, summing to 91 s.", "Its runs, timed or not, include those on the perfect crystal, and the semilocal search for the defect's structures."]}}